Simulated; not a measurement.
{"formula": "YbCd2", "space_group": "P6_3/mmc", "property": "phonon spectrum", "method": {"name": "harmonic phonons by finite displacements in r²SCAN", "program": "The DFT code for the forces and phonopy 4.13 for the interpolation, with our own scripts for the force constants and sums", "known_error": "In our tests on crystals that r²SCAN makes metals without moments, the entropy at 298 K was typically 2% from the measured one and at worst 13% too low (13 crystals), the highest optical frequency at Γ, without any longitudinal shift, typically 4% and at worst 14% (14), and the zone's boundary wasn't tested."}, "notes": ["The force constants are from frozen waves at 4 distinct wavevectors, on a superlattice that is at least 11 Å across.", "The electrons are smeared by 0.15 eV, which weakens any anomaly that comes from the Fermi surface.", "The sums over the modes are given whether or not the crystal survives to each temperature, and leave out anharmonicity, thermal expansion and the electrons' part.", "The k-points can move a metal's low modes far: in our tests a denser mesh raised one by half in one metal, and made a large imaginary one real in another.", "An instability that the Fermi surface causes between the calculated wavevectors could be missed, as could a weak one to a uniform strain.", "The Debye temperature is that of a Debye spectrum with the same mean frequency, and can lie far from the usual one, which rests on the sound waves.", "The dispersion's lines are in the reciprocal axes of the conventional cell, and run from Γ up to the wave that doubles the primitive cell. A point with * is interpolated, which is least sure for the lowest branches, and can make a real mode imaginary.", "The values leave out spin–orbit coupling.", "The remaining notes are on the crystal's structure and ground state.", "r²SCAN binds trivalent Yb too weakly, by about 0.6 eV for each Yb atom beyond its usual error, and divalent YbCl₂ by 0.4, in our tests against measurement. It also puts Yb's filled 4f levels too high, which narrows the gap of a compound of divalent Yb or closes it."], "caution": "The crystal's structure or ground state is in some doubt; see the notes after the results.", "values": {"has_imaginary_modes": false, "highest_frequency_cm-1": 176, "optical_frequencies_at_gamma_cm-1": [51, 51, 52, 52, 56, 56, 57, 63, 63, 76, 76, 77, 78, 78, 78, 78, 79, 79, 81, 81, 84, 84, 99, 107, 107, 108, 116, 116, 120, 120, 147, 163, 176], "frequencies_at_zone_boundary_cm-1": {"A": [30, 30, 30, 30, 51, 51, 52, 52, 67, 67, 67, 67, 69, 69, 70, 70, 70, 70, 81, 81, 81, 81, 85, 85, 96, 96, 96, 96, 119, 119, 119, 119, 132, 132, 171, 171], "M": [46, 48, 48, 49, 55, 56, 57, 59, 60, 61, 61, 66, 67, 67, 68, 69, 75, 78, 80, 81, 83, 83, 92, 92, 93, 94, 96, 101, 105, 109, 109, 115, 133, 145, 146, 159], "L": [50, 50, 53, 53, 54, 54, 58, 58, 61, 61, 63, 63, 68, 68, 70, 70, 72, 72, 81, 81, 82, 82, 91, 91, 94, 94, 102, 102, 107, 107, 111, 111, 136, 136, 156, 156]}, "dispersion_cm-1": {"(ζ, 0, 0)": {"ζ = 0": [0, 0, 0, 51, 51, 52, 52, 56, 56, 57, 63, 63, 76, 76, 77, 77, 77, 78, 78, 79, 79, 81, 81, 84, 84, 99, 107, 107, 108, 116, 116, 120, 120, 147, 163, 176], "ζ = 1/4*": [27, 28, 46, 51, 53, 54, 54, 57, 60, 60, 62, 64, 69, 70, 70, 72, 74, 76, 80, 80, 82, 84, 85, 86, 89, 99, 103, 108, 108, 109, 114, 119, 123, 146, 156, 169], "ζ = 1/2": [46, 48, 48, 49, 55, 56, 57, 59, 60, 61, 61, 66, 67, 67, 68, 69, 75, 78, 80, 81, 83, 83, 92, 92, 93, 94, 96, 101, 105, 109, 109, 115, 133, 145, 146, 159]}, "(ζ, ζ, 0)": {"ζ = 0": [0, 0, 0, 51, 51, 52, 52, 56, 56, 57, 63, 63, 76, 76, 77, 77, 77, 78, 78, 79, 79, 81, 81, 84, 84, 99, 107, 107, 108, 116, 116, 120, 120, 147, 163, 176], "ζ = 1/3*": [48, 52, 52, 52, 55, 56, 56, 57, 57, 62, 62, 66, 66, 68, 69, 69, 71, 72, 83, 83, 84, 88, 88, 90, 94, 94, 97, 97, 101, 109, 109, 124, 140, 140, 145, 153], "ζ = 1/2": [46, 48, 48, 49, 55, 56, 57, 59, 60, 61, 61, 66, 67, 67, 68, 69, 75, 78, 80, 81, 83, 83, 92, 92, 93, 94, 96, 101, 105, 109, 109, 115, 133, 145, 146, 159]}, "(0, 0, ζ)": {"ζ = 0": [0, 0, 0, 51, 51, 52, 52, 56, 56, 57, 63, 63, 76, 76, 77, 77, 77, 78, 78, 79, 79, 81, 81, 84, 84, 99, 107, 107, 108, 116, 116, 120, 120, 147, 163, 176], "ζ = 1/4*": [16, 16, 28, 43, 43, 51, 51, 59, 63, 63, 65, 65, 71, 71, 73, 74, 75, 75, 81, 81, 81, 81, 82, 88, 88, 90, 104, 104, 118, 118, 119, 120, 120, 142, 166, 175], "ζ = 1/2": [30, 30, 30, 30, 51, 51, 52, 52, 67, 67, 67, 67, 69, 69, 70, 70, 70, 70, 81, 81, 81, 81, 85, 85, 96, 96, 96, 96, 119, 119, 119, 119, 132, 132, 171, 171]}}, "density_of_states": {"bin_width_cm-1": 10, "percent_of_modes": [0, 0, 1, 2, 5, 14, 19, 13, 11, 8, 9, 6, 1, 3, 2, 3, 2, 0]}, "mean_frequency_cm-1": 83, "mean_frequency_by_element_cm-1": {"Yb": 68, "Cd": 91}, "debye_temperature_of_the_mean_frequency_K": 160, "widest_gap_cm-1": 0, "zero_point_energy_meV_per_atom": 15.5, "vibrational_free_energy_meV_per_atom": {"50 K": 14, "100 K": 5, "200 K": -29, "298 K": -75, "600 K": -260, "1000 K": -565}, "vibrational_entropy_J_per_K_mol_atoms": {"50 K": 10.3, "100 K": 23.6, "200 K": 39.8, "298 K": 49.5, "600 K": 66.8, "1000 K": 79.5}, "isochoric_heat_capacity_J_per_K_mol_atoms": {"50 K": 15.9, "100 K": 21.9, "200 K": 24.1, "298 K": 24.6, "600 K": 24.8, "1000 K": 24.9}, "isochoric_specific_heat_at_298_K_J_per_g_K": 0.185, "mean_on_site_force_constant_N_per_m": {"Yb": 50, "Cd": 62}, "rms_displacement_along_one_axis_at_298_K_Å": {"Yb": 0.109, "Cd": 0.111}, "rms_displacement_along_one_axis_at_0_K_Å": {"Yb": 0.039, "Cd": 0.044}, "rms_displacement_by_axis_at_298_K_Å": {"Yb": {"c": 0.107, "perpendicular to c": 0.109}, "Cd": {"c": 0.107, "perpendicular to c": 0.113}}}, "structure": {"cell": {"a": 5.939, "c": 9.488}, "sites": [["Yb", "4f", "1/3", "2/3", 0.0598], ["Cd", "2a", 0, 0, 0], ["Cd", "6h", 0.8296, 0.6592, 0.25]], "relaxed_in": "r²SCAN", "starting_structure": "a calculated one from the Materials Project"}, "ground_state": {"method": "r²SCAN", "program": "dft", "energy_above_hull_meV_per_atom": 5, "magnetic_order": "none"}, "notes_on_the_results": {"notes": ["The zone's boundary is listed only where a wave doubles the cell. The softest mode there has 53% of its kinetic energy on Cd and 47% on Yb, and moves the atoms mostly perpendicular to c.", "The spectrum has no gap wider than 6 cm⁻¹.", "The remaining notes are on the crystal's structure and ground state.", "The crystal lies 5 meV per atom above another structure of this formula, one built by analogy in space group P6/mmm.", "Spin–orbit coupling takes the ground state's density of states at the Fermi level from 0.72 to 1.60 per eV per atom. So large a change may come from a sharp peak, and is then unreliable."]}, "run_times": {"this_property": ["r²SCAN single point (12 atoms, 600 k-points): 59 s on 4 vCPUs (Intel Xeon).", "r²SCAN single point, 22 runs: from 1.8 min (12 atoms, 600 k-points) to 8.6 min (24 atoms, 300 k-points) on 16 vCPUs, summing to 1.8 h.", "phonopy, phonon spectrum and thermal properties from given force constants (12 atoms): 2 s on 4 vCPUs (AMD EPYC).", "phonopy, phonon density of states from given force constants (12 atoms): 2 s on 4 vCPUs (AMD EPYC).", "phonopy, phonon dispersion from given force constants (12 atoms): 2 s on 4 vCPUs (AMD EPYC).", "Together these used 29 vCPU-hours."]}}